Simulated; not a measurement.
{"formula": "MgMnAl9", "space_group": "P6_3/mmc", "property": "magnetic moments under pressure", "method": {"name": "r²SCAN, from cells of slightly less and more volume with the shape and atoms relaxed, at 0 K", "program": "dft", "known_error": "In our tests of r²SCAN on three strongly magnetic metals, the net moment's fall with pressure was within 12% of the measured one in two of them, but three times too small in YFe₂, and in 29 crystals whose d ln m/d ln V was 1 or more, another meta-GGA found no magnetic order in half, and typically differed by a factor of two in the rest."}, "notes": ["The remaining notes are on the crystal's structure and ground state.", "r²SCAN can give a metal moments that are too large, or that the real one lacks, and can choose the wrong order."], "caution": "Some of these results are doubtful; see the notes after them.", "structure": {"cell": {"a": 7.442, "c": 8.04}, "sites": [["Mg", "2b", 0, 0, 0.25], ["Mn", "2c", "1/3", "2/3", 0.25], ["Al", "6h", 0.5303, 0.0606, 0.25], ["Al", "12k", 0.2045, 0.409, 0.0273]], "relaxed_in": "r²SCAN", "starting_structure": "a guess, made by putting other elements into a known structure and scaling its cell"}, "values": {"log_moment_slope_with_log_volume": 2.76, "hydrostatic_bulk_modulus_GPa": 72.7}, "ground_state": {"method": "r²SCAN", "program": "dft", "energy_above_hull_meV_per_atom": 149, "magnetic_order": "ferromagnetic", "kind_of_order_is_decided_in_this_method": false}, "notes_on_the_results": {"notes": ["With 2% less and more volume (steps of 0.02 in ln V), and the shape and atoms relaxed, in the same magnetic order, the pressure changes by +1.53 and −1.38 GPa, which is a bulk modulus of 72.7 GPa. Each 1% of volume changes a by 0.40% and c by 0.20%.", "The integral of the spin density's size, which is 0.26 μB per atom, changes by −5.13% when squeezed and by +5.91% when stretched, so d ln m/d ln V is 2.76. The net moment changes by −0.078 and +0.092 μB per formula unit.", "Its elastic constants didn't settle whether the structure is mechanically stable, and these results are for it with its symmetry kept.", "The remaining notes are on the crystal's structure and ground state.", "The magnetic order is undecided, since an order that lay near or below parallel spins in rougher runs has no final run on this structure.", "A distortion to a lower symmetry shifts atoms by up to 0.05 Å, which is averaged out in the structure that is given."]}, "run_times": {"this_property": ["r²SCAN relaxation in a fixed cell, 7 runs (44 atoms, 144 k-points, spin-polarised): from 38 s (1 step) to 3.3 min (6 steps) on 16 vCPUs, summing to 12 min."]}}